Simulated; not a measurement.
{"formula": "La6IrPt2N", "space_group": "P2_1/c", "property": "Mössbauer parameters", "of": {"nucleus": "193Ir"}, "method": {"name": "r²SCAN", "program": "dft", "known_error": "These runs use's own PAW data, which differ from the ground state's."}, "notes": ["Spin–orbit coupling is left out, which can move the gradients at and beside Ir and Pt. In our tests it moved some heavy elements' by next to nothing, and Bi's in Bi₂Se₃ by over half."], "values": {"sites": {"Ir": {"isomer_shift_mm_per_s": 3.99, "quadrupole_splitting_mm_per_s": 1.17, "Vzz_1e21_V_per_m2": 6.96, "asymmetry": 0.76, "Vzz_axis": "at 44° to its shortest bond (to La)"}}}, "structure": {"cell": {"a": 6.913, "b": 7.52, "c": 12.389, "beta": 122.52}, "sites": [["La", "4e", 0.1298, 0.0436, 0.2608], ["La", "4e", 0.266, 0.6722, 0.0699], ["La", "4e", 0.3969, 0.1938, 0.0618], ["Ir", "2a", 0, 0, 0], ["Pt", "4e", 0.3064, 0.0997, 0.7611], ["N", "2d", 0.5, 0, 0.5]], "relaxed_in": "r²SCAN", "starting_structure": "a calculated one from the Alexandria database"}, "ground_state": {"method": "r²SCAN", "program": "dft", "energy_above_hull_meV_per_atom": 45, "magnetic_order": "none"}, "notes_on_the_results": {"notes": ["The parameters are for atoms at rest. Velocities are for the γ ray of 73 keV. The splitting has the sign of eQVzz, for the ground level's tabulated quadrupole moment Q of +751 mb (Stone, IAEA, INDC(NDS)-0833, 2021).", "By Löwdin's projections in the DFT code, Ir's d orbitals hold 8.13 electrons, and dxy + dx²−y² − (dxz + dyz)/2 − dz² is 0.00, with z along the axis of Vzz. These counts move charge from anions to cations, so they compare only between sites with like neighbours, and to about 0.03 electron. A positive imbalance makes Vzz more positive, but uneven p orbitals, which aren't counted, often outweigh it.", "The isomer shift is against Ir metal, from the density at the nucleus by a straight line that is fitted to the measured shifts of 7 sites. So few sites make the known error itself unsure, and five of them are complex ions, which we calculated in salts of our own choice."]}, "run_times": {"this_property": ["r²SCAN single point with electric field gradients (20 atoms, 360 k-points): 4.2 min on 16 vCPUs (Intel Xeon).", "r²SCAN single point with electric field gradients on a coarser k-mesh as a check (20 atoms, 168 k-points): 3.5 min on 4 vCPUs (Intel Xeon).", "r²SCAN single point (20 atoms, 168 k-points): 67 s on 16 vCPUs (Intel Xeon).", "Together these used 99 vCPU-minutes."]}}